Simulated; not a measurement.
{"formula": "DyAsO4", "space_group": "I4_1/amd", "property": "lattice thermal conductivity", "of": {"temperature_K": 600}, "method": {"name": "the phonons' Boltzmann equation with three-phonon, four-phonon and isotope scattering, and wave-like tunnelling between branches, on forces from r²SCAN", "program": "Our DFT code, phono3py 4.13 and FourPhonon 1.3, with our own scripts for the force constants", "known_error": "In our test of r²SCAN near 300 K on 44 crystals that are bonded in three dimensions, it lay typically 13% above single crystals' measured values and 50% above polycrystals', and one in ten was off by a factor of 2."}, "notes": ["The conductivity is a mean over directions, for the perfect lattice as it is at 0 K, whether or not that survives to this temperature.", "The force constants were fitted to the forces in 76 randomly displaced supercells, with Born charges found by perturbation theory in our DFT code with r²SCAN.", "The strongest bonds set the cubic forces' share, which says little of a loosely held atom.", "The carriers' medians are weighted by the heat that each mode carries, and that of the free path needn't be the product of the other two. These medians follow whichever modes still carry the heat, so more scattering can raise them.", "Branches are counted from the lowest at each wavevector.", "The phonons' mesh has 686 wavevectors, and a listed mode's share of the heat is that of all its equivalent wavevectors together. The modes nearest Γ also stand for the longer waves that the mesh misses, so their shares, and those of the lowest frequencies, depend on the mesh.", "Tunnelling between branches is in the conductivity, and is left out of the shares of the heat and of the medians.", "The 4f levels of Dy, which scatter phonons and hold heat in a real crystal, are left out.", "Wavevectors q are in the reciprocal axes of the conventional cell.", "Our tests of these vibrations against measurement had no crystal with a partly filled 4f shell in the core.", "The remaining notes are on the crystal's structure and ground state.", "Dy is calculated as trivalent, with its 4f electrons held in the core, so their moment and levels are left out. Its PAW file is pslibrary's, regenerated with an added f projector that was set by agreement with VASP.", "The gap in r²SCAN is usually too narrow, but the 4f levels that are left out, above all Pr's and Tb's, can really lie inside a wide gap, and make the real one narrower still."], "structure": {"origin_choice": 2, "cell": {"a": 7.058, "c": 6.285}, "sites": [["Dy", "4a", 0, 0.75, 0.125], ["As", "4b", 0, 0.25, 0.375], ["O", "16h", 0, 0.0684, 0.2005]], "relaxed_in": "r²SCAN", "starting_structure": "a measured one from the Crystallography Open Database"}, "values": {"conductivity_W_per_m_K": 5.4, "conductivity_by_axis_W_per_m_K": {"a": 5.0, "b": 5.0, "c": 6.3}, "isotopically_pure_conductivity_W_per_m_K": 5.4, "conductivity_in_100_nm_grains_W_per_m_K": 4.1, "conductivity_by_axis_within_one_100_nm_grain_W_per_m_K": {"a": 3.8, "b": 3.8, "c": 4.7}, "frequency_below_which_heat_is_carried_in_100_nm_grains_cm-1": {"50%": 76, "90%": 256}, "percent_of_heat_by_the_lowest_three_branches_in_100_nm_grains": 71, "lattice_thermal_diffusivity_mm2_per_s": 1.9, "isochoric_heat_capacity_MJ_per_m3_K": 2.88, "heat_carriers": {"median_free_path_nm": 23, "median_speed_km_per_s": 3.1, "median_lifetime_ps": 7.1, "percent_of_heat_capacity_that_carries_half_the_heat": 1.2}, "frequency_below_which_heat_is_carried_cm-1": {"50%": 65, "90%": 170}, "percent_of_heat_by_frequency_cm-1": {"0 to 50": 32, "50 to 100": 44, "100 to 150": 10, "150 to 200": 5, "200 to 250": 1, "250 to 300": 1, "300 to 350": 1, "350 to 400": 1, "over 400": 4}, "percent_of_heat_by_branch": {"1": 35, "2": 25, "3": 18, "4": 2, "5": 2, "6": 2, "7 to 36": 15}, "modes_that_carry_the_most_heat": [{"branch": 3, "at": "q = (1/7, 0, 1/7)", "equivalent_wavevectors": 8, "frequency_cm-1": 65, "speed_km_per_s": 6.3, "lifetime_ps": 10, "percent_of_heat": 4.0}, {"branch": 2, "at": "q = (1/7, 0, 0)", "equivalent_wavevectors": 4, "frequency_cm-1": 22, "speed_km_per_s": 3.2, "lifetime_ps": 66, "percent_of_heat": 3.6}, {"branch": 1, "at": "q = (1/7, 0, 1/7)", "equivalent_wavevectors": 8, "frequency_cm-1": 27, "speed_km_per_s": 2.9, "lifetime_ps": 39, "percent_of_heat": 3.3}, {"branch": 1, "at": "q = (1/7, 0, 0)", "equivalent_wavevectors": 4, "frequency_cm-1": 12, "speed_km_per_s": 1.8, "lifetime_ps": 190, "percent_of_heat": 3.1}, {"branch": 3, "at": "q = (1/7, 1/7, 1/7)", "equivalent_wavevectors": 8, "frequency_cm-1": 72, "speed_km_per_s": 5.9, "lifetime_ps": 8.8, "percent_of_heat": 2.7}, {"branch": 3, "at": "q = (0, 0, 1/7)", "equivalent_wavevectors": 2, "frequency_cm-1": 55, "speed_km_per_s": 7.0, "lifetime_ps": 15, "percent_of_heat": 2.4}, {"branch": 3, "at": "q = (1/7, 0, 0)", "equivalent_wavevectors": 4, "frequency_cm-1": 43, "speed_km_per_s": 6.1, "lifetime_ps": 12, "percent_of_heat": 2.3}, {"branch": 2, "at": "q = (1/7, 0, 1/7)", "equivalent_wavevectors": 8, "frequency_cm-1": 40, "speed_km_per_s": 3.9, "lifetime_ps": 14, "percent_of_heat": 2.1}], "heat_capacity_weighted_anharmonic_linewidth_percent_of_frequency": 2.9, "cubic_forces_at_classical_thermal_displacements_percent_of_harmonic": 20, "four_phonon_percent_of_heat_carrying_phonons_scattering": 9, "tunnelling_percent_of_conductivity": 8}, "ground_state": {"method": "r²SCAN", "program": "our DFT code", "energy_above_hull_meV_per_atom": 0, "magnetic_order_without_4f_moments": "none"}, "notes_on_the_results": {"notes": ["The conductivity would be 13% higher without four-phonon scattering, and 2% higher in the relaxation-time approximation.", "Our own correction for the longest sound waves, which phono3py's mesh samples poorly, gives 11% of the conductivity.", "The grains' walls are taken to scatter every phonon. The conductivity in grains includes 0.43 W/(m K) of tunnelling, which was calculated again with the walls' scattering added to the modes' widths. The values by axis within one grain include tunnelling.", "Tunnelling isn't calculated again for the mean values without four-phonon scattering and with one isotope of each element, but is held at 0.43 W/(m K).", "By the fitted force constants, the lowest optical mode at Γ is 93 cm⁻¹, moving the atoms mostly perpendicular to c, with 100% of its kinetic energy on O; and the lowest mode of the waves that double the cell, at the zone-boundary point q = (0, 0, 1), is 55 cm⁻¹, moving the atoms mostly perpendicular to c, with 64% of its kinetic energy on Dy, 21% on As and 15% on O. A mode can be low because its atoms are heavy, so these shares needn't show which atom is held most loosely.", "A separate calculation of its harmonic spectrum, by frozen waves, found no imaginary mode at its own wavevectors."]}, "run_times": {"this_property": ["Drawing of randomly displaced supercells: 2 s on 4 vCPUs (AMD EPYC).", "Our DFT code, r²SCAN single point, 80 runs: from 9 s (36 atoms, 2×2×2 k-mesh) to 1.8 min (60 atoms, 2×2×2 k-mesh) on 4 vCPUs, summing to 35 min.", "Our DFT code, r²SCAN DFPT permittivity and Born charges with their ground state (12 atoms, 4×4×4 k-mesh, 4×4×4 k-mesh for the field's response in a reduced basis, 8×8×8 k-mesh for the sum of the electric susceptibility): 4.7 min on 4 vCPUs (AMD EPYC 7R43).", "phono3py and FourPhonon, phonon Boltzmann transport with three-phonon scattering and randomly sampled four-phonon processes, after a fit of force constants to given forces (12 atoms, 686 three-phonon q-points): 3.3 min on 16 vCPUs (AMD EPYC).", "Together these used 3.5 vCPU-hours."]}}